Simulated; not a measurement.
{"formula": "C24H16N2", "space_group": "Cm", "property": "relaxed structure and formation energy", "method": {"name": "r²SCAN+rVV10", "program": "dft", "known_error": "On molecular and organic crystals with hydrogen in our tests, none with a Hubbard U, it put 14 formation energies 0.1 eV per atom below their measured enthalpies, and made volumes 5% too small, on average. Its competing phases and elements may have used any of our builds. Put on one zero, their energies agreed within 0.13 meV per atom in nine of ten, but about one magnetic run in fifty ended in another state."}, "notes": ["A learned potential took the relaxation's first steps, and DFT finished it. No distortion of lower symmetry was looked for, except any that an order of spins or orbitals brings, so the crystal may be unstable against one.", "The hull is built from a list of measured and predicted phases of these elements, in the same method. Most of those were relaxed by a learned potential and then loosely by DFT, which in a few left the potential's cell as it was.", "The formation energy leaves out zero-point energy, which matters with so much hydrogen.", "The cohesive energy is relative to free atoms, and not to free molecules.", "An organic compound can lie far above the hull and still keep, since its bonds change only over high barriers.", "The groups are judged by their atoms' distances, and leave out bonds to metals.", "A label such as C1 counts that element's sites, in the structure's order.", "The formation energy is relative to graphite, H₂ molecules and N₂ molecules.", "Our list of phases has no other structure of this formula, so none was compared.", "In a crystal of molecules, the gap in r²SCAN+rVV10 was typically 35 to 45% narrower than by G₀W₀ in our tests."], "structure": {"cell": {"a": 8.63, "b": 24.317, "c": 3.8, "beta": 103.31}, "sites": [["C", "2a", 0, 0, 0], ["C", "2a", 0.2946, 0, 0.8251], ["C", "4b", 0.0171, 0.3322, 0.874], ["C", "4b", 0.0636, 0.4201, 0.1904], ["C", "4b", 0.0732, 0.0495, 0.9565], ["C", "4b", 0.1794, 0.3192, 0.0114], ["C", "4b", 0.2206, 0.4063, 0.3192], ["C", "4b", 0.2218, 0.0501, 0.8691], ["C", "4b", 0.2525, 0.1893, 0.5461], ["C", "4b", 0.2798, 0.3557, 0.2271], ["C", "4b", 0.2935, 0.1037, 0.8116], ["C", "4b", 0.4089, 0.2045, 0.659], ["C", "4b", 0.458, 0.1157, 0.9578], ["H", "2a", 0.4062, 0, 0.7404], ["H", "2a", 0.8856, 0, 0.0729], ["H", "4b", 0.0183, 0.4581, 0.2739], ["H", "4b", 0.0182, 0.0883, 0.9957], ["H", "4b", 0.1663, 0.217, 0.3825], ["H", "4b", 0.2232, 0.2798, 0.941], ["H", "4b", 0.2996, 0.4341, 0.4993], ["H", "4b", 0.4048, 0.3462, 0.3336], ["H", "4b", 0.449, 0.2444, 0.588], ["N", "4b", 0.1947, 0.1401, 0.6195]], "relaxed_in": "r²SCAN+rVV10", "before_relaxation": {"source": "a measured one from the Crystallography Open Database", "space_group": "Cm", "cell": {"a": 8.672, "b": 24.417, "c": 3.932, "beta": 103.73}, "sites": [["C", "2a", 0, 0, 0], ["C", "2a", 0.2879, 0, 0.8144], ["C", "4b", 0.0122, 0.333, 0.8701], ["C", "4b", 0.0567, 0.4196, 0.1841], ["C", "4b", 0.0711, 0.0493, 0.9547], ["C", "4b", 0.1737, 0.3199, 0.0085], ["C", "4b", 0.2123, 0.4059, 0.3163], ["C", "4b", 0.2169, 0.0499, 0.8605], ["C", "4b", 0.2502, 0.1881, 0.5388], ["C", "4b", 0.273, 0.3559, 0.226], ["C", "4b", 0.2889, 0.1033, 0.8043], ["C", "4b", 0.4049, 0.2031, 0.6539], ["C", "4b", 0.4526, 0.1157, 0.9515], ["H", "2a", 0.3865, 0, 0.7485], ["H", "2a", 0.9009, 0, 0.0632], ["H", "4b", 0.0182, 0.4533, 0.2516], ["H", "4b", 0.0213, 0.0828, 0.9892], ["H", "4b", 0.179, 0.2136, 0.4019], ["H", "4b", 0.2139, 0.2858, 0.9501], ["H", "4b", 0.2805, 0.4305, 0.4687], ["H", "4b", 0.3816, 0.3469, 0.3157], ["H", "4b", 0.4401, 0.2375, 0.5879], ["N", "4b", 0.1908, 0.139, 0.609]]}}, "values": {"formation_energy_eV_per_atom": 0.036, "energy_above_hull_meV_per_atom": 182, "cohesive_energy_eV_per_atom": 5.49, "band_gap_eV": 3.04, "gap_is_direct": false, "least_direct_gap_eV": 3.07, "density_g_per_cm3": 1.42, "volume_Å3_per_atom": 9.24, "magnetic_order": "none", "covalent_groups_of_non_metals_per_formula_unit": {"C24H16N2": 1}, "dimensions_of_bonding": 0, "is_polar": true, "nearest_neighbours_Å": {"C–H": 1.08, "C–N": 1.33, "C–C": 1.37}, "neighbours": {"C1, C2, C4, C5, C6, C7, C10 and C12": "1 H at 1.08 to 1.09 Å and 2 C at 1.37 to 1.41 Å (C–C–C 119 to 121°)", "C3, C8 and C13": "3 C at 1.40 to 1.48 Å", "C9": "1 H at 1.09 Å, 1 N at 1.35 Å and 1 C at 1.37 Å (N–C–C 124°)", "C11": "1 N at 1.33 Å and 2 C at 1.43 and 1.48 Å", "H1, H2, H3, H4, H5, H6, H7, H8 and H9": "1 C at 1.08 to 1.09 Å", "N": "2 C at 1.33 and 1.35 Å (119° apart)"}, "lowest_mixture_of_other_formulas": [{"formula": "C", "share_of_atoms": 0.512}, {"formula": "CH4", "space_group": "I-43m", "share_of_atoms": 0.298, "formation_energy_eV_per_atom": -0.258, "structure_is_from": "the Materials Project"}, {"formula": "NH3", "space_group": "P2_13", "share_of_atoms": 0.191, "formation_energy_eV_per_atom": -0.365, "structure_is_from": "the Materials Project"}], "energy_above_that_mixture_meV_per_atom": 182}, "measured": ["Measured at 120 K: a = 8.672 Å, b = 24.417 Å, c = 3.932 Å and β = 103.73° (Gildea et al., Dalton transactions, 2013; COD 7021582). The relaxed volume is 4.0% smaller. In the measured cell, the relaxed fractional coordinates put every atom but H within 0.05 Å of its measured place, and every H within 0.18 Å. A measured place of H is often rough, above all where it was found with X-rays, which hardly see H and put it too near the atom that it is bonded to.", "Measured: volume 9.63 Å³/atom (120 K, diffraction)."], "notes_on_the_results": {"notes": ["The strongest bonds, judged by their lengths, form separate C₂₄H₁₆N₂ groups, and the shortest contact between those is H–H at 2.38 Å. Between atoms other than H it is C–N at 3.33 Å.", "No moments survive from a start with parallel spins.", "The band gap is indirect, from a point near k = (0.09, 0, 0.25) to the zone-boundary point k = (0, 0, 0.5). The least direct gap lies at the zone-boundary point k = (0, 0, 0.5). Here k is in the reciprocal axes of the conventional cell."]}, "run_times": {"relaxation_and_ground_state": ["The learned potential PET-MAD, first guess at the structure, which DFT may not use (42 atoms): 25 s on 4 vCPUs (AMD EPYC).", "r²SCAN+rVV10 single point (42 atoms, 24 k-points, spin-polarised): 35 s on 16 vCPUs (Intel Xeon).", "r²SCAN+rVV10 relaxation, 3 runs (42 atoms): from 14 s (36 k-points, 2 steps) to 31 s (112 k-points, 2 steps) on 16 vCPUs (Intel Xeon), summing to 74 s.", "r²SCAN+rVV10 single point with band energies, 2 runs (42 atoms, 36 k-points): 33 s (bands at 94 k-points) and 33 s (bands at 35 k-points) on 16 vCPUs (Intel Xeon).", "Together these used 48 vCPU-minutes."]}}